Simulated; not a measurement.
{"step": "SiH3CH3* → SiH2CH3* + H*", "covered_by": "F*, 25 in the cell, or 16.3 a nm²", "face": "NbSi₂(10-12)", "about": "Part of a network of reactions for the thermal atomic layer deposition of NbSi2 on itself. The slab was cut from the crystal at rev-vdW-DF2's lattice (a = 4.810, c = 6.607 Å), and is 7.6 Å thick, with its lowest 52% of atoms held and Si outermost. In rev-vdW-DF2 it had the lowest surface energy, by only 1 to 3%, of 24 endings of 6 low-index faces that aren't polar, each in its smallest cell, at chemical potentials midway between those of the film's equilibria with its two neighbouring solids. In rev-vdW-DF2's tests of this slab with Cl, CO and an adatom, a finer k-mesh than the energies' moved an energy of adsorption by up to 0.006 eV (0.5%), a wider cell (where the site was the same) by 0.01 eV (1.0%), and more held layers by 0.03 eV (2.5%), where the percentages are of those energies' mean size.", "method": "Plane-wave PAW DFT in our DFT code. rev-vdW-DF2 made the structures and vibrations, from starts that learned potentials proposed, and r²SCAN+rVV10, optB88-vdW and RPBE are single points on those structures. optB88-vdW is close kin to rev-vdW-DF2, so their agreement shows little. RPBE has no dispersion, so it binds large fragments too weakly, to the slab and to each other. A star marks what is adsorbed. Energies are electronic, with no zero-point energy unless they say so. PET-MAD ran with D3 dispersion. The slab is Nb27Si60, with its lowest 45 atoms held, in a cell of 1.53 nm² by 25 Å, with a dipole correction. Its k-mesh is 2×2 shifted for structures and 3×3 shifted for energies, which are extrapolated from a Gaussian smearing of 0.2 eV. Each energy had a search for lower electronic states. rev-vdW-DF2's also tested for a magnet, and the other methods have spin only where it found one. In a bond or a structure the slab's atoms are marked (s) and the layer's (l), and z is from the slab's highest atom under the layer alone. Atoms count as bonded within 1.22 times the sum of their covalent radii plus 0.1 Å, and hollows of different stacking aren't told apart. Wavenumbers are with the slab held still, so by the reduced mass the stretch of a bond to one of its atoms is too low, by up to about half where that atom is much the lighter. The layer is held still too, so the stretch of a heavy atom's bond to one of its light atoms can be several times too low. The layer's copies are spectators, and whatever the equation names is added to them. Every structure has that same count, which stay whole on the slab but are arranged anew, and its energy is taken against the layer alone, as its own search arranged it, which needn't be the lowest way. What is added can squeeze the spectators into the rest of a small cell, which can cost more than on a wide face at this coverage. Only a metal atom that is added, bare or in a complex, may bond to spectators, and not if one of its ligands is their like. Any other bond to one counts as another species, and so as another step. Whether such a layer would form, or last at a process's temperature, isn't tested here. Each reactant and product is at its lowest found, in a cell of its own with the whole layer. But SiH3CH3* was sought by landing the free molecule, so a lower form may lie behind a barrier. A path may pass through such a form, and the values still count from the given one.", "the_layer_alone_in_rev-vdW-DF2": {"copies_by_their_bonds": {"F to 1 Si": 13, "F to 1 Nb and 1 Si": 10, "F to 2 Nb and 1 Si": 2}, "copies_under_a_slab_atom": 3, "it_rebuilds_the_face": "It moves atoms of the slab by up to about 1.6 Å."}, "search": "The learned potential PET-MAD began 18 scans and 40 guesses with the bonds half made, tried tops in 112 further arrangements of the spectators, and refined the lowest. DFT tried 2 of its lowest paths, and a lower one may exist. Moves between sites, of the spectators too, are taken to be faster than the step.", "known_errors": ["Against 15 barriers of small molecules on Ru, Rh, Ir and NiAl, derived from measurements (three are those of functionals that match molecular beams, one of them RPBE), the mean absolute error was 0.41 eV (46% of the mean size) in rev-vdW-DF2, 0.50 (55%) in r²SCAN+rVV10, 0.35 (39%) in optB88-vdW and 0.16 (18%) in RPBE. On average rev-vdW-DF2 put the 7 from the gas 0.56 eV (77%) too low, the 5 splittings on the surface 0.29 eV (31%) too low and the 3 recombinations 0.28 eV (22%) too high. In rev-vdW-DF2, 29 differences between them of over 0.2 eV (0.87 on average) were 58% off, and 86% had the right sign. So rev-vdW-DF2 missed our pass mark (0.2 eV and 25%, with differences under 50% off and 85% right in sign). RPBE met it. Trends between faces are barely tested. No measured case had a halogen, a precursor or a large ligand, or was on Mo or a silicide.", "That check is of clean faces. Among spectators only two values were checked, water's binding among O on Ru and CO's barrier to burning among O on Rh (with 0.44 of a layer, against the measured 0.5), and the mean absolute error was 0.18 eV (20% of the mean size) in rev-vdW-DF2, 0.33 (37%) in r²SCAN+rVV10, 0.18 (21%) in optB88-vdW and 0.27 (30%) in RPBE. These are too few for a pass.", "A lower arrangement may exist. A fragment that is no step's reactant has seldom had such a start.", "Of 161 random states and tops on covered faces, a search twice as long from another seed found one lower by over 0.1 eV for 29 (18%), by 1.12 eV at most, and only a higher one for 25. It found one for 1 of the 2 that had none.", "In 14 random cases with no spin in the narrower cells, VASP's r²SCAN+rVV10 gave the saddles' heights over their two ends within 0.008 eV of this program's on average (1.0% of their mean size), and 0.04 eV at worst."], "outcome": "The top is a saddle that was converged on DFT's forces, with a negative curvature along its mode. DFT relaxations from its two sides gave the structures before and after it. Those could stop at 0.05 eV/Å, so either may be a shelf and no true minimum.", "top_above_the_reactants_eV": {"covered": {"rev-vdW-DF2": 1.53, "r²SCAN+rVV10": 1.57, "optB88-vdW": 1.65, "RPBE": 2.18, "range": "0.65 eV, 38% of their mean size (0.12 eV without RPBE)"}, "clean": {"rev-vdW-DF2": 0.03, "r²SCAN+rVV10": 0.03, "optB88-vdW": 0.05, "RPBE": 0.04}}, "top_above_the_free_molecule_eV": {"covered": {"rev-vdW-DF2": 1.24, "r²SCAN+rVV10": 1.24, "optB88-vdW": 1.24, "RPBE": 2.37, "range": "1.13 eV, 74% of their mean size (0.00 eV without RPBE)", "signs": "agree"}, "clean": {"rev-vdW-DF2": -0.82, "r²SCAN+rVV10": -0.88, "optB88-vdW": -0.65, "RPBE": -0.06}}, "top_above_the_products_eV": {"covered": {"r²SCAN+rVV10": 0.95, "optB88-vdW": 0.94}, "clean": {"rev-vdW-DF2": 0.72, "r²SCAN+rVV10": 0.81, "optB88-vdW": 0.65, "RPBE": 0.65}}, "reaction_energy_eV": {"covered": {"r²SCAN+rVV10": 0.62, "optB88-vdW": 0.71, "RPBE": 1.28, "signs": "agree"}, "clean": {"rev-vdW-DF2": -0.69, "r²SCAN+rVV10": -0.78, "optB88-vdW": -0.6, "RPBE": -0.62}}, "rise_of_the_top_from_the_clean_face_eV": {"rev-vdW-DF2": 2.06, "r²SCAN+rVV10": 2.12, "optB88-vdW": 1.9, "RPBE": 2.43, "range": "0.53 eV, 25% of their mean size (0.22 eV without RPBE)", "signs": "agree"}, "rates": {"about": "By transition-state theory, at kT/h over the highest in free energy of the top and the two sides, with no tunnelling, diffusion or count of equivalent paths. Where two fragments meet, a constant is per site, and is to be multiplied by both coverages. The adsorbate's atoms vibrate harmonically on a rigid slab, with imaginary modes and those under 50 cm⁻¹ raised to that, which understates the entropy of what is loosely bound. They leave out the layer's own vibrations and the entropy of its arrangements.", "°C": [200, 300, 400], "forward": {"rev-vdW-DF2_zero_point_change_to_the_top_eV": -0.03, "rev-vdW-DF2_prefactor_over_the_top_at_300_°C_per_s": "2.0e+11", "log10_rate_constant_per_s": {"rev-vdW-DF2": [-4.6, -1.8, 0.1], "r²SCAN+rVV10": [-5.1, -2.2, -0.2], "optB88-vdW": [-6.0, -3.0, -0.8], "RPBE": [-11.6, -7.6, -4.8], "range": [7.0, 5.8, 4.9], "range_without_RPBE": [1.4, 1.2, 0.9]}}, "backward": {"rev-vdW-DF2_zero_point_change_to_the_top_eV": -0.03, "rev-vdW-DF2_prefactor_over_the_top_at_300_°C_per_s": "7.9e+12", "log10_rate_constant_per_s": {"rev-vdW-DF2": [3.6, 5.3, 6.4], "r²SCAN+rVV10": [3.0, 4.8, 6.0], "optB88-vdW": [3.1, 4.9, 6.1], "RPBE": [3.6, 5.2, 6.4], "range": [0.6, 0.5, 0.4], "range_without_RPBE": [0.6, 0.5, 0.4]}}, "from_the_gas": {"about": "Of an ideal gas that is trapped at every collision, and then either leaves or takes this step, on 15 sites a nm². It assumes a free way to where the path begins, which may be a ready hole in the layer, so the real chance may be orders of magnitude lower.", "collisions_per_site_and_s_at_10_Pa": [12000.0, 11000.0, 10000.0], "log10_chance_per_collision_if_the_way_in_is_free": {"rev-vdW-DF2": [-17.5, -15.0, -13.2], "r²SCAN+rVV10": [-17.5, -15.0, -13.2], "optB88-vdW": [-17.5, -15.0, -13.2], "RPBE": [-29.5, -24.9, -21.7], "range": [12.0, 9.9, 8.5], "range_without_RPBE": [0.0, 0.0, 0.0]}}}, "in_rev-vdW-DF2": {"apart": {"SiH3CH3*": "it lies clear of the slab", "SiH2CH3*": "Si to 1 Si", "H*": "H to 2 Nb"}, "along_the_path": {"before": {"eV_against_the_top_on_the_structures_mesh": -1.01, "parting_Si5–H6_Å": 1.57, "bonded": "no bond to the slab"}, "top": {"eV_against_the_top_on_the_structures_mesh": 0.0, "parting_Si5–H6_Å": 2.05, "bonded": "Si to 1 Si; H to 1 Si"}, "after": {"eV_against_the_top_on_the_structures_mesh": -0.52, "parting_Si5–H6_Å": 3.32, "bonded": "Si to 1 Si; H to 1 Nb and 2 Si"}}, "at_the_top": {"bonds_to_the_slab_Å": {"Si5–Si(s)": [2.67], "H6–Si(s)": [1.54]}, "own_bonds_Å": {"C1–H2": 1.11, "C1–H3": 1.09, "C1–H4": 1.09, "C1–Si5": 1.86, "Si5–H7": 1.49, "Si5–H8": 1.48}, "bader_charge_e": -0.04, "bader_charges_e": {"C1": -0.74, "H2": 0.04, "H3": 0.06, "H4": 0.07, "Si5": 2.34, "H6": -0.6, "H7": -0.62, "H8": -0.6}, "work_function_eV": {"the_layer_alone": 6.32, "with_it": 5.79}, "wavenumbers_cm-1": "386i 89 106 148 166 211 275 458 543 638 664 701 825 876 928 1219 1381 1412 1833 2202 2259 2921 3042 3097", "to_the_nearest_spectators_Å": ["H6–F(l) 2.15", "H3–F(l) 2.44", "H4–F(l) 2.48"], "structure_Å": "C1 0.00 0.00 2.45; H2 0.22 -0.07 3.53; H3 -0.81 -0.70 2.21; H4 -0.30 1.03 2.23; Si5 1.62 -0.50 1.67; H6 2.82 -0.40 0.02; H7 2.72 0.38 2.11; H8 1.94 -1.93 1.88; Si(s) 1.66 -0.28 -0.98; F(l) 4.58 0.20 -1.06; F(l) -2.14 -0.91 0.18; F(l) 1.05 2.97 1.49"}}, "notes": ["SiH3CH3* is bound differently on the clean face (Si to 2 Nb and 1 Si; H to 1 Nb (×2)), so the two faces' values are of unlike states.", "In RPBE the reactant lies above the free molecule at this structure, so barriers and rates from that state mean little there."], "doubts": ["Some of these results are doubtful; see the notes after them."], "notes_on_the_results": {"doubts": ["SiH3CH3*, with the layer, moves an atom of the slab by about 1.57 Å, so it doesn't simply lie on the face as that was cut.", "On PET-MAD 20 of 112 starts of SiH3CH3* broke up, so it may split where it reaches the slab, as most of those starts put it in a ready hole in the layer. Its state is only the lowest that stayed whole.", "SiH2CH3*, with the layer, moves an atom of the slab by about 1.48 Å, so it doesn't simply lie on the face as that was cut.", "H*, with the layer, moves an atom of the slab by about 1.56 Å, so it doesn't simply lie on the face as that was cut.", "In rev-vdW-DF2 1 of 6 starts of H* didn't stay as they were. The lowest of those moved an atom of the surface by 2.3 Å, 0.95 eV below the given state, which may be short-lived.", "The top, with the layer, moves an atom of the slab by about 2.01 Å, so it doesn't simply lie on the face as that was cut."]}, "run_times": ["a search for a fragment's layers with the learned potential PET-MAD (123 atoms): 4,929 s on 16 vCPUs (AMD EPYC).", "anneals by molecular dynamics, and relaxations with a learned potential, and not DFT (112 atoms): 161 s on one shared H100.", "relaxations with a learned potential, and not DFT (112 atoms): 2 s on one shared H100.", "rev-vdW-DF2 relaxation of a slab in our DFT code, 5 runs (112 atoms): 68 to 85 s each on 16 vCPUs (AMD EPYC).", "rev-vdW-DF2 single point on a slab in our DFT code, with a search for lower electronic states, 4 runs (112 to 120 atoms): 32 to 840 s each on 16 vCPUs (AMD EPYC, Intel Xeon).", "a search for a fragment's poses with the learned potential PET-MAD (95 atoms): 298 s on 16 vCPUs (Intel Xeon).", "a search for a step's saddles with the learned potential PET-MAD, 2 runs (95 to 120 atoms): 639 to 2,193 s each on 16 vCPUs (AMD EPYC, Intel Xeon).", "a search for a fragment's poses among spectators with the learned potential PET-MAD (120 atoms): 1,784 s on 16 vCPUs (Intel Xeon).", "rev-vdW-DF2 search for a saddle and its ends in our DFT code, with the learned potential PET-MAD choosing the steps (120 atoms): 806 s on 16 vCPUs (AMD EPYC).", "r²SCAN+rVV10 single point on a slab in our DFT code, with a search for lower electronic states, 2 runs (112 to 120 atoms): 146 to 396 s each on 16 vCPUs (AMD EPYC, Intel Xeon).", "optB88-vdW single point on a slab in our DFT code, with a search for lower electronic states, 2 runs (112 to 120 atoms): 81 to 99 s each on 16 vCPUs (Intel Xeon).", "RPBE single point on a slab in our DFT code, with a search for lower electronic states, 2 runs (112 to 120 atoms): 77 to 88 s each on 16 vCPUs (Intel Xeon).", "rev-vdW-DF2 force constants of an adsorbate by finite differences in our DFT code, 2 runs (120 atoms): 890 to 969 s each on 16 vCPUs (AMD EPYC)."]}